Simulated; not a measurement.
{"formula": "YRhZn4", "space_group": "F-43m", "property": "spin–orbit splittings at the band edges", "method": {"name": "r²SCAN with spin–orbit coupling", "program": "dft", "known_error": "In our tests on 11 semiconductors with no atom heavier than tellurium, r²SCAN's split-off energies were typically 5% under the measured ones (in Carrier and Wei, arXiv:cond-mat/0403409), while its gaps are usually too narrow, and its spin splittings have had only one test against measurement (Sakano et al., arXiv:1205.3005)."}, "notes": ["The bands, and so the gap, were made self-consistent with spin–orbit coupling, with no atom moved.", "The remaining notes are on the crystal's structure and ground state.", "In an intermetallic compound, boride, carbide or silicide of a transition metal, the gap in r²SCAN can be too wide as well as too narrow."], "values": {"r²SCAN_gap_without_the_coupling_eV": 0.4, "r²SCAN_gap_with_the_coupling_eV": 0.4, "valence_top_at": "W", "conduction_bottom_at": "X", "valence_spin_splitting_meV": 13, "conduction_spin_splitting_meV": 0, "conduction_spin_splitting_coefficient_α_eV_Å": 0.09}, "structure": {"cell": {"a": 7.18}, "sites": [["Y", "4a", 0, 0, 0], ["Rh", "4c", 0.25, 0.25, 0.25], ["Zn", "16e", 0.6236, 0.6236, 0.6236]], "relaxed_in": "r²SCAN", "starting_structure": "a calculated one from the Alexandria database"}, "ground_state": {"method": "r²SCAN", "program": "dft", "energy_above_hull_meV_per_atom": 0, "magnetic_order": "none"}, "notes_on_the_results": {"notes": ["Without the coupling, neither edge is a threefold level that lies clear of the other bands, so no split-off energy is given.", "Spins at the valence edge: the band's two branches lie 13 meV apart. The edge is a valley away from the k-points at which time reversal makes them meet, so it has no linear coefficient.", "Spins at the conduction edge: the band's two branches lie within 1 meV of each other. Near X they part by 2αk, with a linear coefficient α of 0.09 eV Å across [1 0 0] and next to nothing along it. The spins turn the opposite way to k as k goes round the point, in Dresselhaus's pattern. Their component along any one axis makes up at most 50% of their squared length, with each direction of k weighted by its splitting squared. The points that are equivalent to it, or nearly, have other axes, and over them all the share is 33%. Rashba's pattern makes up 0% of the spins' squared length, with the same weights."]}, "run_times": {"this_property": ["r²SCAN+SOC single point with band energies (6 atoms, 6×6×6 k-mesh, with a search for the band edges over many further k-points): 10 s on 16 vCPUs (AMD EPYC)."]}}